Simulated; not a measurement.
{"formula": "TbWB4", "space_group": "Pbam", "property": "electric field gradients and quadrupole couplings", "method": {"name": "r²SCAN", "program": "our DFT code", "known_error": "In our tests on 74 crystals, 83 quadrupole couplings of various elements lay typically 10% from the measured ones, and within 25% four times in five, though small ones can be far off."}, "notes": ["The gradients are for atoms at rest. Vzz is the tensor's principal value of largest size. A coupling is the size of eQVzz/h, for the isotope's tabulated quadrupole moment Q (Stone, IAEA, INDC(NDS)-0833, 2021). A site's number counts its element's sites in the structure's order.", "Spin–orbit coupling is left out, which can move the gradients at and beside W. In our tests it moved some heavy elements' by next to nothing, and Bi's in Bi₂Se₃ by over half.", "We haven't compared a gradient at W with measurement, so the known error doesn't cover it.", "Any hyperfine field from the 4f moments of Tb is left out.", "The remaining notes are on the crystal's structure and ground state.", "Tb is calculated as trivalent, with its 4f electrons held in the core, so their moment and levels are left out. Its PAW file is pslibrary's, regenerated with an added f projector that was set by agreement with VASP.", "In an intermetallic compound, boride, carbide or silicide of a transition metal, the gap in r²SCAN can be too wide as well as too narrow.", "The ground state's values with spin–orbit coupling are our DFT code's without it, plus the changes that VASP finds in r²SCAN, since our DFT code can't add it with our PAW files that hold 4f electrons in the core."], "structure": {"cell": {"a": 6.034, "b": 11.665, "c": 3.627}, "sites": [["Tb", "4g", 0.127, 0.1495, 0], ["W", "4g", 0.1296, 0.4161, 0], ["B", "4h", 0.0242, 0.6928, 0.5], ["B", "4h", 0.1135, 0.5471, 0.5], ["B", "4h", 0.1344, 0.968, 0.5], ["B", "4h", 0.2144, 0.814, 0.5]], "relaxed_in": "r²SCAN", "starting_structure": "a calculated one from the Materials Project"}, "values": {"sites": {"Tb": {"Vzz_1e21_V_per_m2": null}, "W": {"Vzz_1e21_V_per_m2": -9.54, "asymmetry": 0.06}, "B1": {"Vzz_1e21_V_per_m2": -0.65, "asymmetry": 0.33, "Vzz_axis": "at 42° to its shortest bond (to B)", "isotope": "11B", "quadrupole_coupling_size_MHz": 0.635, "highest_NQR_line_MHz": 0.323}, "B2": {"Vzz_1e21_V_per_m2": -0.26, "asymmetry": 0.76, "Vzz_axis": "towards a neighbouring B", "isotope": "11B", "quadrupole_coupling_size_MHz": 0.259, "highest_NQR_line_MHz": 0.141}, "B3": {"Vzz_1e21_V_per_m2": -0.68, "asymmetry": 0.16, "Vzz_axis": "towards a neighbouring B", "isotope": "11B", "quadrupole_coupling_size_MHz": 0.67, "highest_NQR_line_MHz": 0.336}, "B4": {"Vzz_1e21_V_per_m2": 0.74, "asymmetry": 0.45, "Vzz_axis": "at 89° to its shortest bond (to B)", "isotope": "11B", "quadrupole_coupling_size_MHz": 0.731, "highest_NQR_line_MHz": 0.377}}}, "ground_state": {"method": "r²SCAN", "program": "our DFT code", "energy_above_hull_meV_per_atom": 0, "magnetic_order_without_4f_moments": "none"}, "notes_on_the_results": {"notes": ["In 10²¹ V/m², Vzz comes out as −8.09 (asymmetry 0.54) at Tb. That isn't given as a value, since the 4f electrons are frozen as a round shell, which leaves out their own gradient.", "By Löwdin's projections, B1's p orbital along the axis of Vzz holds 0.89 electrons, and the two across it 0.84 each on average; B3's p orbital along the axis of Vzz holds 0.89 electrons, and the two across it 0.85 each on average; B4's p orbital along the axis of Vzz holds 0.77 electrons, and the two across it 0.91 each on average. These counts move charge from anions to cations, so they compare only between sites with like neighbours, and to about 0.03 electron. In our tests an imbalance of under 0.2 electron followed the gradient poorly."]}, "run_times": {"this_property": ["Our DFT code, r²SCAN single point with electric field gradients (24 atoms, 162 k-points): 7 s on 16 vCPUs (AMD EPYC).", "Our DFT code, r²SCAN single point (24 atoms, 162 k-points): 12 s on 16 vCPUs (AMD EPYC).", "Together these used 5.1 vCPU-minutes."]}}